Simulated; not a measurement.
{"formula": "W2MoSe6", "space_group": "P-6m2", "property": "point defect", "of": {"defect": "Nb on W's site"}, "method": {"name": "HSE06 supercell at one k-point, with the atoms held where r²SCAN+rVV10 left them after a search in PBEsol, and corrected for its size", "program": "VASP 6.6.1, with our DFT code for the band gap and the permittivities, and pydefect 0.10.1 for the correction"}, "notes": ["Charges from +1 to −1 were calculated, in a supercell of 81 atoms whose images lie 9.9 Å apart. There, at one mean-value k-point, away from Γ, VASP relaxed ten defect structures with PBEsol, and then, with r²SCAN+rVV10, the best at each charge that the defect held. A relaxation stops, often at its first step in the second functional, once it is predicted to gain under 4 meV more in the first or 8 meV in the second, and that gain is counted. One that runs out of steps may have up to 50 meV left. The size correction (after Kumagai and Oba) uses a static permittivity of 5.6 to 14.7 by axis.", "Where Nb has a partly filled d or f shell, its levels are less sure, since its structures and spins come from semilocal functionals, and a hybrid too can misplace such a shell.", "Each charge's spin was chosen at a k-point that splits degenerate levels, and in PBEsol unless another came close there, so a higher one may be the true one. Only the nearest neighbours are listed, so longer bonds may be left out.", "The remaining notes are on the crystal's structure and ground state.", "The gap in r²SCAN+rVV10 is typically 20 to 30% too narrow, by our tests."], "caution": "Some of these results are doubtful; see the notes after them.", "structure": {"cell": {"a": 3.301, "c": 20.302}, "sites": [["W", "2g", 0, 0, 0.3232], ["Mo", "1c", "1/3", "2/3", 0], ["Se", "2g", 0, 0, 0.0817], ["Se", "2h", "1/3", "2/3", 0.2412], ["Se", "2h", "1/3", "2/3", 0.4052]], "relaxed_in": "r²SCAN+rVV10", "starting_structure": "a calculated one from the Alexandria database"}, "values": {"host_band_gap_eV": 1.53, "stable_charges": [0, -1], "transition_levels": [{"charges": "0/-1", "above_valence_band_eV": null, "below_conduction_band_eV": null}]}, "ground_state": {"method": "r²SCAN+rVV10", "program": "our DFT code", "energy_above_hull_meV_per_atom": 11, "magnetic_order": "none"}, "notes_on_the_results": {"notes": ["VASP then ran HSE06 on three of the defect's structures and on the perfect cell, with the atoms held. Those are the states that were stable in r²SCAN or might become so, with any other spin that lay lowest in PBEsol but that neither of the two could hold, and the hybrid hasn't tested any other charge. The valence-band top is the perfect cell's highest level, moved by r²SCAN's step from its k-point to the true top, and the gap of 1.5 eV is HSE06's by our DFT code. These values leave out spin–orbit coupling, which narrows the ground state's gap by 0.08 eV.", "A carrier is widely spread in the hybrid. In so small a cell its exchange with itself and the size correction then make its level too deep, so that isn't settled. In our tests such acceptors came out 0.15 to 0.35 eV deeper than measured.", "A charge of +1 isn't counted, since its last carriers are probably the band's own, which only so small a cell holds near the defect.", "As the Fermi level rises through the gap, the defect's charge seems to go from +1 to 0, then −1. (+1/0) isn't settled, and came out 0.09 eV above the valence-band top and 1.44 eV below the conduction-band bottom. (0/−1) isn't settled, and came out 0.33 eV above the valence-band top and 1.20 eV below the conduction-band bottom.", "Counting from the valence-band top, the study from r²SCAN+rVV10's energies, in the same gap, has (0/−1) at 0.11 eV.", "At a charge of +1, it has 6 Se at 2.55 to 2.58 Å, where W had 6 Se at 2.53 Å. At a charge of 0, with one unpaired electron, it has 6 Se at 2.57 Å, where W had 6 Se at 2.53 Å. At a charge of −1, it has 6 Se at 2.55 to 2.58 Å, where W had 6 Se at 2.53 Å.", "At a charge of +1 a carrier has a wide orbital, which in so small a cell gains up to 0.08 eV too much by exchange with itself, so it may be bound that much less.", "The remaining notes are on the crystal's structure and ground state.", "The crystal lies 11 meV per atom above another structure of this formula, one from our own calculations in space group Cmcm."], "on_the_method": {"known_error": "Only two deep acceptors' levels were checked, which were 0.06 and 0.13 eV deeper than measured."}}, "run_times": {"this_property": ["Our DFT code, r²SCAN single point, 2 runs (9 atoms): 13 s (98 k-points) and 17 s (242 k-points) on 4 vCPUs (AMD EPYC).", "Our DFT code, r²SCAN single point with band energies, 2 runs (9 atoms, 98 k-points): 18 s (bands at 23 k-points) and 23 s (bands at 47 k-points) on 4 vCPUs (AMD EPYC).", "Our DFT code, HSE06 single point with band energies (9 atoms, 128 k-points, bands at 3 k-points): 95 s on 16 vCPUs (Intel Xeon).", "Our DFT code, r²SCAN single point with band energies (9 atoms, 162 k-points, bands at 4 k-points): 18 s on 4 vCPUs (Intel Xeon).", "Our DFT code, r²SCAN DFPT Γ-point phonons, permittivity and Born charges with their ground state (9 atoms, 200 k-points, further k-points of its own for the field's response): 99 s on 16 vCPUs (Intel Xeon).", "pydefect, finite-size charge corrections, 12 runs: 2 to 4 s each on 4 vCPUs, summing to 30 s.", "Its runs, timed or not, include those on the perfect crystal, and the semilocal search for the defect's structures."]}}